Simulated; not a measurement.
{"formula": "K2Ti6O13", "space_group": "C2/m", "property": "relaxed structure and ground state", "method": {"name": "RPBE", "program": "dft", "in_general": "The crystal is relaxed with density functional theory in a plane-wave PAW code, using RPBE, a GGA functional, with spin. DFT starts from a learned potential's guess (PET-MAD or PET-OMat) where that lies near the starting structure, and from the starting structure too where the guess goes far. A few collinear magnetic orders are tried wherever a moment survives, and the relaxation keeps the starting symmetry unless such an order lowers it. All this is at 0 K, for perfectly ordered crystals, without zero-point energy, spin–orbit coupling, a Hubbard U or long-range dispersion forces."}, "structure": {"cell": {"a": 16.037, "b": 3.843, "c": 9.336, "beta": 100.88}, "sites": [["K", "4i", 0.4564, 0, 0.2535], ["Ti", "4i", 0.1146, 0, 0.0967], ["Ti", "4i", 0.1728, 0, 0.439], ["Ti", "4i", 0.2309, 0, 0.7793], ["O", "2a", 0, 0, 0], ["O", "4i", 0.0811, 0, 0.2881], ["O", "4i", 0.1357, 0, 0.6121], ["O", "4i", 0.1658, 0, 0.9119], ["O", "4i", 0.2401, 0, 0.2373], ["O", "4i", 0.2966, 0, 0.5702], ["O", "4i", 0.3573, 0, 0.8901]], "relaxed_in": "RPBE", "starting_structure": "a measured one from the Crystallography Open Database", "before_relaxation": {"space_group": "C2/m", "cell": {"a": 15.582, "b": 3.82, "c": 9.112, "beta": 99.76}, "sites": [["K", "4i", 0.454, 0, 0.2474], ["Ti", "4i", 0.1142, 0, 0.098], ["Ti", "4i", 0.1716, 0, 0.4386], ["Ti", "4i", 0.2325, 0, 0.7762], ["O", "2a", 0, 0, 0], ["O", "4i", 0.0764, 0, 0.291], ["O", "4i", 0.133, 0, 0.616], ["O", "4i", 0.1677, 0, 0.917], ["O", "4i", 0.237, 0, 0.237], ["O", "4i", 0.2964, 0, 0.572], ["O", "4i", 0.3591, 0, 0.891]]}}, "values": {"volume_Å3_per_atom": 13.45, "density_g_per_cm3": 3.37, "formation_energy_eV_per_atom": -2.773, "band_gap_eV": 2.78, "least_direct_gap_eV": 2.88, "magnetic_order": "none"}, "measured": ["Measured at an unlisted temperature: a = 15.582 Å, b = 3.820 Å, c = 9.112 Å and β = 99.76° (Cid-Dresdner and Buerger, Zeitschrift für Kristallographie 117, 411, 1962; COD 9008090). The relaxed volume is 5.7% larger. In the measured cell, the relaxed fractional coordinates put every atom within 0.09 Å of its measured place."], "notes_on_the_results": {"notes": ["Relaxed K₂Ti₆O₁₃: space group C2/m, 21 atoms in the primitive cell, 13.45 Å³ per atom, 3.37 g/cm³", "Neighbours: K has 8 O at 2.75 to 3.23 Å [3 more O at 3.44 to 3.50 Å]. Ti1 and Ti2 have 6 O at 1.83 to 2.34 Å [TiO₆ octahedron, uneven bonds, angles 78 to 109°]. Ti3 has 6 O (5 at 1.76 to 2.10 and 1 at 2.39 Å) [TiO₆ octahedron, uneven bonds, angles 75 to 107°]. O1 has 2 Ti at 1.89 Å (180° apart) and 4 K at 3.23 Å. O2 and O3 have 2 Ti at 1.83 to 1.97 Å (112° apart) and 2 K at 2.75 to 2.85 Å. O4 has 2 Ti at 1.76 and 2.05 Å (168° apart) and 2 K at 2.96 Å. O5 has 4 Ti (2 at 1.99, 1 at 2.19 and 1 at 2.34 Å). O6 has 4 Ti (2 at 1.99, 1 at 2.13 and 1 at 2.39 Å). O7 has 3 Ti (2 at 1.97 and 1 at 2.10 Å). The shortest Ti–Ti distance is 3.14 Å, K–Ti 3.53 Å and K–K 3.84 Å.", "Formation energy: −2.773 eV per atom, from bcc K (space group Im-3m), hcp Ti (space group P6_3/mmc) and O₂ molecules.", "Magnetism: no moments survive from a start with parallel spins.", "Band gap (RPBE): 2.78 eV, indirect, from the zone-boundary point k = (0.5, 0.5, −0.5) to Γ. The least direct gap is 2.88 eV, at the zone-boundary point k = (0.5, 0.5, 0). Here k is in the reciprocal axes of the conventional cell."]}, "run_times": {"this_calculation": ["RPBE single point, 2 runs (21 atoms): 26 s (36 k-points, spin-polarised) and 36 s (144 k-points) on 4 vCPUs (Intel Xeon).", "RPBE relaxation (21 atoms, 36 k-points, 8 steps): 29 s on 4 vCPUs (Intel Xeon).", "RPBE single point with band energies (21 atoms, 36 k-points, bands at 60 k-points): 7 s on 16 vCPUs (AMD EPYC).", "RPBE single point with band energies (21 atoms, 36 k-points, bands at 30 k-points): 16 s on 4 vCPUs (Intel Xeon).", "Together these used 9.0 vCPU-minutes."]}}